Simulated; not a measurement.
{"formula": "Sr2YAlTe5", "space_group": "Cmc2_1", "property": "point defect", "of": {"defect": "Y on Sr's site", "site": ["Sr", "4a", 0, 0.1237, 0.3566]}, "method": {"name": "r²SCAN+rVV10 supercell at one k-point, searched from several starting structures in PBEsol, corrected for its size, and set against HSE06's band edges", "program": "VASP 6.6.1, with our DFT code for the band edges and the permittivity, and pydefect 0.10.1 for the correction"}, "notes": ["Charges from +1 to −1 were calculated, in a supercell of 54 atoms whose images lie 11.9 Å apart. There, at one mean-value k-point, away from Γ, VASP relaxed eleven defect structures with PBEsol, and then, with r²SCAN+rVV10, the best at each charge that the defect held. A relaxation stops, often at its first step in the second functional, once it is predicted to gain under 4 meV more in the first or 8 meV in the second, and that gain is counted. One that runs out of steps may have up to 50 meV left. The size correction (after Kumagai and Oba) uses a static permittivity of 13.4 to 14.5 by axis. Of two sites it is on the one that is lowest at a charge of +1, by 0.02 eV in PBEsol. Its other charges were started only there, and on another site its levels may differ.", "Only the nearest neighbours are listed, so longer bonds may be left out.", "The remaining notes are on the crystal's structure and ground state.", "The gap in r²SCAN+rVV10 is typically 20 to 30% too narrow, by our tests.", "With spin–orbit coupling a gap in r²SCAN+rVV10 is usually too narrow, so it needn't be nearer the real one than the gap without."], "caution": "Some of these results are doubtful; see the notes after them.", "values": {"host_band_gap_eV": 1.76, "stable_charges": [1, 0], "further_charges_may_be_stable": true, "transition_levels": [{"charges": "+1/0", "above_valence_band_eV": 1.74, "below_conduction_band_eV": 0.03, "kind": "shallow donor"}], "formation_energy_with_fermi_level_at_valence_band_top_eV": {"+1": -0.77, "0": 0.97}, "formation_energy_with_fermi_level_in_mid_gap_eV": 0.12, "growth_for_these_energies": {"favours_the_defect": "most", "chemical_potentials_from_elements_at_0_K_eV": {"Y": -2.76, "Sr": -3.11}, "in_equilibrium_with": ["the phases into which the crystal would decompose, in its place", "elemental Al", "solid SrTe from the Materials Project", "solid SrAl₂Te₄ (structure by analogy)", "solid SrY₂Te₄ (structure by analogy)"]}, "opposite_growth": {"chemical_potentials_from_elements_at_0_K_eV": {"Y": -4.12, "Sr": -4.01}, "in_equilibrium_with": ["the phases into which the crystal would decompose, in its place", "solid SrTe from the Materials Project", "solid SrY₂Te₄ (structure by analogy)", "solid YTe₃ from the Materials Project"], "adds_to_formation_energy_eV": 0.45}}, "structure": {"cell": {"a": 4.361, "b": 19.802, "c": 13.788}, "sites": [["Sr", "4a", 0, 0.1196, 0], ["Sr", "4a", 0, 0.1237, 0.3566], ["Y", "4a", 0, 0.2044, 0.6563], ["Al", "4a", 0, 0.4393, 0.255], ["Te", "4a", 0, 0.0429, 0.6451], ["Te", "4a", 0, 0.2945, 0.0046], ["Te", "4a", 0, 0.3124, 0.3172], ["Te", "4a", 0, 0.3554, 0.6767], ["Te", "4a", 0, 0.5014, 0.4177]], "relaxed_in": "r²SCAN+rVV10", "starting_structure": "a calculated one from the Alexandria database"}, "ground_state": {"method": "r²SCAN+rVV10", "program": "our DFT code", "energy_above_hull_meV_per_atom": 9, "magnetic_order": "none"}, "notes_on_the_results": {"notes": ["Aligned by the mean electrostatic potential, HSE06's valence-band top lies 0.25 eV below r²SCAN+rVV10's, and its conduction-band bottom 0.10 eV above r²SCAN+rVV10's, whose gap is 1.41 eV with the supercell's settings. These values leave out spin–orbit coupling, which narrows the ground state's gap by 0.24 eV. Unless it is said below, a deep level stays put while those edges move, so its depth changes by that edge's shift.", "The level (+1/0) is shallow: no deeper state of its electron was found by a search that began in PBEsol, and a hydrogen-like model with a calculated band mass of 0.43 free-electron masses binds it by roughly 0.03 eV.", "At a charge of +1, it has 7 Te at 3.16 to 3.72 Å, where Sr had 7 Te at 3.33 to 3.77 Å.", "These energies put the crystal 9 meV per atom above its competing phases of other formulas, which is within the functional's error, so it is taken as level with them, which narrows the chemical potentials' range or fixes them.", "At a charge of −1 the extra electrons spread widely from each of the search's usual starting structures that settled in PBEsol, whose conduction band lies too low. So four distorted starting structures were relaxed again at a k-point where that band lies 0.66 eV higher. None gave a settled structure with those electrons localised in the gap. A DX centre isn't ruled out.", "With the Fermi level less than 0.77 eV above the valence-band top its energy is below zero, so it would form until it had pushed the Fermi level back."], "on_the_method": {"known_error": "This sort of defect wasn't checked systematically, but donors' levels deeper than 0.1 eV were 0.4 eV from measured ones on average, and anion vacancies' 0.6 eV; formation energies were 0.5 eV off for Schottky and Frenkel pairs, nearly all in halides, and a like calculation of neutral oxygen vacancies was 0.8 eV off."}}, "run_times": {"this_property": ["Our DFT code, r²SCAN single point, 2 runs (18 atoms): 27 s (20 k-points) and 69 s (80 k-points) on 4 vCPUs (AMD EPYC).", "Our DFT code, r²SCAN single point with band energies (18 atoms, 20 k-points, bands at 54 k-points): 29 s on 16 vCPUs (AMD EPYC).", "Our DFT code, r²SCAN single point with band energies, 3 runs (18 atoms): from 31 s (20 k-points, bands at 10 k-points) to 64 s (60 k-points, bands at 4 k-points) on 4 vCPUs, summing to 2.1 min.", "Our DFT code, HSE06 single point (18 atoms, 24 k-points): 4.6 min on 32 vCPUs (Intel Xeon).", "Our DFT code, r²SCAN DFPT Γ-point phonons, permittivity and Born charges with their ground state (18 atoms, 24 k-points, 162-point k-mesh for the density and further k-points of its own for the field's response): 4.7 min on 16 vCPUs (Intel Xeon).", "pydefect, finite-size charge corrections, 10 runs: 2 s each on 4 vCPUs (AMD EPYC), summing to 20 s.", "Its runs, timed or not, include those on the perfect crystal, and any on an element, but not those behind its hull of competing phases."]}}